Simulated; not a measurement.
{"formula": "C4H12CaO10", "space_group": "P-1", "property": "point defect", "of": {"defect": "Ca vacancy"}, "method": {"name": "r²SCAN+rVV10 supercell at one k-point, searched from several starting structures in PBEsol, corrected for its size, and set against HSE06's band edges", "program": "VASP 6.6.1, with our DFT code for the band edges and the permittivity, and pydefect 0.10.1 for the correction"}, "notes": ["Charges from +2 to −2 were calculated, in a supercell of 108 atoms whose images lie 8.5 Å apart. There, at one mean-value k-point, away from Γ, VASP relaxed 17 defect structures with PBEsol, and then, with r²SCAN+rVV10, the best at each charge that the defect held. A relaxation stops, often at its first step in the second functional, once it is predicted to gain under 4 meV more in the first or 8 meV in the second, and that gain is counted. One that runs out of steps may have up to 50 meV left. The size correction (after Kumagai and Oba) uses a static permittivity of 4.1 to 4.8 by axis.", "Only the nearest neighbours are listed, so longer bonds may be left out.", "The remaining notes are on the crystal's structure and ground state.", "The gap in r²SCAN+rVV10 is typically 20 to 30% too narrow, by our tests."], "caution": "Some of these results are doubtful; see the notes after them.", "structure": {"cell": {"a": 6.097, "b": 8.205, "c": 10.229, "alpha": 94.67, "beta": 105.09, "gamma": 108.43}, "sites": [["Ca", "2i", 0.1491, 0.3026, 0.2263], ["H", "2i", 0.0217, 0.2542, 0.7937], ["H", "2i", 0.1827, 0.5112, 0.9313], ["H", "2i", 0.1804, 0.9419, 0.045], ["H", "2i", 0.2122, 0.8629, 0.6338], ["H", "2i", 0.2542, 0.7834, 0.0328], ["H", "2i", 0.2306, 0.0195, 0.4097], ["H", "2i", 0.2825, 1.008, 0.7668], ["H", "2i", 0.2636, 0.2613, 0.6283], ["H", "2i", 0.3315, 0.5265, 0.5684], ["H", "2i", 0.3881, 0.1937, 0.0352], ["H", "2i", 0.4726, 0.1715, 0.4435], ["H", "2i", 0.5122, 0.1589, 0.178], ["C", "2i", 0.0778, 0.369, 0.746], ["C", "2i", 0.1222, 0.6522, 0.3856], ["C", "2i", 0.3108, 0.3745, 0.7087], ["C", "2i", 0.488, 0.3566, 0.837], ["O", "2i", 0.1113, 0.8168, 0.004], ["O", "2i", 0.1185, 0.5232, 0.8348], ["O", "2i", 0.1834, 0.5222, 0.4091], ["O", "2i", 0.2168, 0.8818, 0.7303], ["O", "2i", 0.2129, 0.7997, 0.4636], ["O", "2i", 0.2978, 0.1417, 0.4013], ["O", "2i", 0.3272, 0.5137, 0.1003], ["O", "2i", 0.3541, 0.152, 0.1175], ["O", "2i", 0.416, 0.5319, 0.6668], ["O", "2i", 0.4336, 0.2099, 0.8752]], "relaxed_in": "r²SCAN+rVV10", "starting_structure": "a measured one from the Crystallography Open Database"}, "values": {"stable_charges": null, "transition_levels": null, "formation_energy_with_fermi_level_at_valence_band_top_eV": null, "formation_energy_with_fermi_level_in_mid_gap_eV": null}, "ground_state": {"method": "r²SCAN+rVV10", "program": "our DFT code", "energy_above_hull_meV_per_atom": 71, "magnetic_order": "none"}, "notes_on_the_results": {"notes": ["The band edges are HSE06's, by our DFT code, 6.1 eV apart. Aligned by the mean electrostatic potential, HSE06's valence-band top lies 0.76 eV below r²SCAN+rVV10's, and its conduction-band bottom 0.57 eV above r²SCAN+rVV10's, whose gap is 4.81 eV with the supercell's settings. Unless it is said below, a deep level stays put while those edges move, so its depth changes by that edge's shift.", "The defect's levels aren't settled, since at a charge of +2, 0 and −2 a run didn't finish or didn't settle.", "The study goes on without counting those runs of the defect, so none of the numbers below is settled. As the Fermi level rises through the gap, the defect's charge goes from +2 to 0, then −2. (+2/0) lies 1.23 eV above the valence-band top and 4.90 eV below the conduction-band bottom. It takes more than one electron at once (negative U), and there the charge +1 lies 0.50 eV higher. (0/−2) lies 2.88 eV above the valence-band top and 3.25 eV below the conduction-band bottom. It takes more than one electron at once (negative U), and there the charge −1 lies 0.38 eV higher.", "At a charge of 0, one H atom nearby moves 1.9 Å towards the site, and then has 1 O at 0.98 Å, while 5 other H atoms move 1.1 to 1.5 Å, and one H and one O have formed a bond of 1.02 Å. At a charge of +2, one H atom nearby moves 1.9 Å towards the site, and then has 1 O at 0.98 Å, while 5 other H atoms move 1.1 to 1.6 Å, and 6 atoms have between them formed 3 H–O bonds of 1.02 Å. At a charge of −2, one H atom nearby moves 1.8 Å towards the site, and then has 1 O at 0.99 Å, while 2 other H atoms move 1.0 to 1.1 Å towards the site.", "Formation energy, not settled: 2.56 eV with the Fermi level in mid-gap (0.46 eV at the valence-band top and −3.58 eV at the conduction-band bottom), with a chemical potential, counted from the element at 0 K, of −6.19 eV for Ca, in equilibrium with elemental C, solid CO₂ from the Materials Project, solid CaCO₃·6H₂O from the Materials Project and solid CaCO₃ from the Materials Project. By these energies the crystal can't form from H₂ and O₂ at 1000 K and 1 bar (−0.71 eV for H and −1.10 eV for O), so, of the growths that its competing phases allow, the one that needs the least of those gases is taken, whether or not it is the best. Where the energy is below zero, the defect would form until it had moved the Fermi level. These energies put the crystal 71 meV per atom above its competing phases of other formulas, so it is taken as level with them, which narrows the chemical potentials' range or fixes them.", "At a charge of −1 the defect can capture a hole from the valence-band top, which frees 3.26 eV. Its luminescence isn't settled, since its levels aren't, so these numbers are only for information. The atoms then move, by 8.5 amu^½ Å in mass-weighted distance, and give 2.44 eV to phonons, so the emission peaks at 0.82 eV. Of that relaxation, 0.26 eV is the correction for the cell's size, mostly for the ions' polarisation beyond it. The motion and its forces are only those within the cell. By the forces that set off that motion, the phonons' mean energy is 41 meV, and so the Huang–Rhys factor is 59. That makes the band 0.75 eV wide at half its height in the cold, and 0.92 eV at 300 K. The two states' parabolas cross 0.07 eV up, which is the classical barrier to capture without light. Any error in HSE06's gap passes into these energies. This capture is at the level (0/−1), 3.26 eV above the valence-band top and 2.87 eV below the conduction-band bottom. That isn't among the levels above, since the state at a charge of −1 misses being stable by 0.38 eV where it comes nearest. In that state, with one unpaired electron and 72% of the atoms' spin on three O and one C, one H atom nearby moves 2.0 Å, and then has 1 O at 0.98 Å, while 5 other H atoms move 1.0 to 1.5 Å.", "At a charge of +2, 0 and −2 at least one starting structure didn't settle, or rearranged the whole cell, and is left out.", "The remaining notes are on the crystal's structure and ground state.", "Its volume ends 5% smaller than in the measured structure from which it began. The calculation leaves out thermal and zero-point expansion."], "on_the_method": {"known_error": "This sort of defect wasn't checked systematically, but donors' levels deeper than 0.1 eV were 0.4 eV from measured ones on average, and anion vacancies' 0.6 eV; formation energies were 0.5 eV off for Schottky and Frenkel pairs, nearly all in halides, and a like calculation of neutral oxygen vacancies was 0.8 eV off."}}, "run_times": {"this_property": ["Our DFT code, r²SCAN single point, 2 runs (54 atoms): 11 s (24 k-points) and 20 s (90 k-points) on 16 vCPUs (AMD EPYC).", "Our DFT code, r²SCAN single point with band energies, 3 runs (54 atoms, 24 k-points): from 12 s (bands at 15 k-points) to 31 s (bands at 114 k-points) on 16 vCPUs (AMD EPYC), summing to 57 s.", "Our DFT code, HSE06 single point with band energies (54 atoms, 12 k-points, bands at 2 k-points): 2.6 min on 16 vCPUs (AMD EPYC).", "Our DFT code, r²SCAN single point with band energies (54 atoms, 60 k-points, bands at 4 k-points): 13 s on 16 vCPUs (AMD EPYC).", "Our DFT code, r²SCAN DFPT Γ-point phonons, permittivity and Born charges with their ground state (54 atoms, 24 k-points, further k-points of its own for the field's response): 2.2 min on 16 vCPUs (AMD EPYC).", "pydefect, finite-size charge corrections, 22 runs: 2 to 4 s each on 4 vCPUs, summing to 57 s.", "Its runs, timed or not, include those on the perfect crystal, and any on an element, but not those behind its hull of competing phases."]}}